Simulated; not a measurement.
{"formula": "BaLa2O4", "space_group": "Fd-3m", "property": "effective masses", "method": {"name": "r²SCAN without spin–orbit coupling or phonons, as the bare bands' conductivity masses, averaged over each edge's carriers at 300 K", "program": "The DFT code and BoltzTraP2 26.3.1", "known_error": "In our tests against HSE06 with spin–orbit coupling, r²SCAN's mean masses were 8% off for the electrons of 12 semiconductors and 13% off for the holes of nine, which were mostly too light."}, "notes": ["The distance to the next band is the least at one k-point, among the states within 0.1 eV of the edge.", "The remaining notes are on the crystal's structure and ground state.", "The gap in r²SCAN is typically 20 to 30% too narrow, by our tests."], "caution": "The crystal's structure or ground state is in some doubt; see the notes after the results.", "structure": {"origin_choice": 2, "cell": {"a": 10.492}, "sites": [["Ba", "8a", 0.125, 0.125, 0.125], ["La", "16d", 0.5, 0.5, 0.5], ["O", "32e", 0.2679, 0.2679, 0.2679]], "relaxed_in": "r²SCAN", "starting_structure": "a calculated one from the Materials Project"}, "values": {"electron_mass_mₑ": 0.55, "electron_density_of_states_mass_mₑ": 0.53, "effective_density_of_conduction_states_at_300_K_per_cm3": 9.8e+18, "conduction_bottom_at": "Γ", "distance_to_the_next_conduction_band_eV": 0.22, "hole_mass_mₑ": 1.8, "hole_density_of_states_mass_mₑ": 4.0, "effective_density_of_valence_states_at_300_K_per_cm3": 2e+20, "valence_top_at": "Γ", "distance_to_the_next_valence_band_eV": 0.0}, "ground_state": {"method": "r²SCAN", "program": "dft", "energy_above_hull_meV_per_atom": 22, "magnetic_order": "none"}, "notes_on_the_results": {"notes": ["Three bands meet at the valence top.", "The remaining notes are on the crystal's structure and ground state.", "The crystal lies 22 meV per atom above another structure of this formula, one from the Materials Project in space group Pnma."]}, "run_times": {"this_property": ["r²SCAN single point with band energies (14 atoms, 3×3×3 k-mesh, bands at 16 k-points): 10 s on 4 vCPUs (AMD EPYC).", "r²SCAN single point with band energies, 4 runs (14 atoms, 3×3×3 k-mesh): from 8 s (bands at 84 k-points) to 18 s (bands at 320 k-points) on 16 vCPUs (AMD EPYC), summing to 49 s.", "BoltzTraP2, band interpolation and Boltzmann transport (14 atoms, 12 bands, 151 irreducible k-points): 7 s on 4 vCPUs (AMD EPYC).", "Together these used 14 vCPU-minutes."]}}